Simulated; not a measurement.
{"formula": "Ba2Al3", "space_group": "Immm", "property": "relaxed structure and formation energy", "method": {"name": "r²SCAN", "program": "dft", "known_error": "On alloys and other crystals with few anions or none in our tests, it missed measured formation enthalpies by 0.05 eV per atom and volumes by 1.5% on average. Its competing phases and elements may have used any of our builds. Put on one zero, their energies agreed within 0.13 meV per atom in nine of ten, but about one magnetic run in fifty ended in another state."}, "notes": ["A learned potential took the relaxation's first steps, and DFT finished it. No distortion of lower symmetry was looked for, except any that an order of spins or orbitals brings, so the crystal may be unstable against one.", "The hull is built from a list of measured and predicted phases of these elements, in the same method. Most of those were relaxed by a learned potential and then loosely by DFT, which in a few left the potential's cell as it was.", "The states at the Fermi level are averaged over about 0.1 eV.", "A label such as Al1 counts that element's sites, in the structure's order.", "The formation energy is relative to bcc Ba and fcc Al."], "values": {"formation_energy_eV_per_atom": -0.202, "energy_above_hull_meV_per_atom": 97, "cohesive_energy_eV_per_atom": 3.17, "band_gap_eV": 0.0, "states_at_fermi_level_per_eV_per_atom": 0.59, "unenhanced_sommerfeld_coefficient_mJ_per_K2_per_mol_of_atoms": 1.39, "density_g_per_cm3": 3.93, "volume_Å3_per_atom": 30.03, "magnetic_order": "none", "dimensions_of_bonding": 3, "is_polar": false, "nearest_neighbours_Å": {"Al–Al": 2.74, "Ba–Al": 3.54}, "neighbours": {"Ba": "10 Al at 3.54 to 4.04 Å and 4 Ba at 3.85 Å", "Al1": "4 Al at 2.74 Å and 8 Ba (4 at 3.71 and 4 at 4.04 Å)", "Al2": "4 Al (2 at 2.74, 1 at 2.83 and 1 at 3.00 Å) and 6 Ba (4 at 3.54 and 2 at 3.64 Å)"}, "lowest_mixture_of_other_formulas": [{"formula": "Ba7Al10", "space_group": "R-3m", "share_of_atoms": 0.826, "formation_energy_eV_per_atom": -0.299, "structure_is_from": "the Materials Project"}, {"formula": "Ba21Al40", "space_group": "P31m", "share_of_atoms": 0.174, "formation_energy_eV_per_atom": -0.298, "structure_is_from": "the Materials Project"}], "energy_above_that_mixture_meV_per_atom": 97}, "structure": {"cell": {"a": 4.592, "b": 5.829, "c": 11.22}, "sites": [["Ba", "4i", 0, 0, 0.296], ["Al", "2b", 0, 0.5, 0.5], ["Al", "4g", 0, 0.257, 0]], "relaxed_in": "r²SCAN", "before_relaxation": {"source": "a calculated one from the Open Quantum Materials Database", "space_group": "Immm", "cell": {"a": 4.602, "b": 5.878, "c": 11.186}, "sites": [["Ba", "4i", 0, 0, 0.2965], ["Al", "2b", 0, 0.5, 0.5], ["Al", "4g", 0, 0.2571, 0]]}}, "notes_on_the_results": {"notes": ["Another structure of this formula, one from Alexandria in space group C2/c, lies 34 meV per atom below the crystal. That structure has a formation energy of −0.235 eV per atom and 31.3 Å³ per atom, and is listed with 10 atoms in its primitive cell. On its own mesh of k-points, that structure's gap is zero in r²SCAN.", "No lower state came from starting with parallel or opposed spins. The first, coarse run had moments, which died in the relaxation."]}, "run_times": {"relaxation_and_ground_state": ["The learned potential PET-MAD, first guess at the structure, which DFT may not use (5 atoms): 10 s on 4 vCPUs (AMD EPYC).", "r²SCAN single point, 9 runs: from 9 s (5 atoms, 72 k-points, spin-polarised) to 29 s (10 atoms, 120 k-points, spin-polarised, light settings) on 4 vCPUs (Intel Xeon), summing to 2.6 min.", "r²SCAN single point, 2 runs (10 atoms, 128 k-points, spin-polarised, light settings): 4 to 6 s each on 16 vCPUs.", "r²SCAN relaxation, 3 runs (5 atoms, 5 steps): from 7 s (648 k-points) to 13 s (256 k-points, spin-polarised) on 16 vCPUs (Intel Xeon), summing to 30 s.", "r²SCAN single point with band energies (5 atoms, 320 k-points, bands at 210 k-points): 25 s on 4 vCPUs (Intel Xeon).", "Together these used 23 vCPU-minutes."]}}